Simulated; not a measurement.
{"property": "migration barrier of a dopant or an impurity", "host": "La2O3", "host_structure": "hexagonal", "guest": "Mg", "defect": "interstitial Mg", "charge": 2, "unpaired_electrons": 0, "choice_of_charge": "Only this charge was tried. It needn't be the stable one at a given Fermi level.", "definition": "The highest point of the lowest path that was found on which the guest can travel without end in at least one direction, counted from the defect's lowest form (a form is a relaxed local minimum), at a fixed charge and spin. As for diffusion in equilibrium, the path needn't pass through that form, though a guest that starts there has to get out of it first. The guest may take a host atom's site while that atom stays beside it (within 3.3 Å for the lowest form, unless the path has a lower one, and about 4.7 Å on the way, or 0.3 Å more in the larger cell). It leaves out the energy to form the defect, and any trapping at others.", "method": "Plane-wave PAW DFT in our DFT code, on the host's r²SCAN lattice, with the supercell fixed and all atoms free. Forms were relaxed from many starts and joined by climbing-image elastic bands, in r²SCAN at 420 eV, in 90 sites with one mean-value k-point. The search then went on from its low forms and hops in 240 sites with the Γ point. In all it took 102 relaxations and 65 bands in r²SCAN. r²SCAN's barrier is from single points on the deciding structures, at 520 eV with one mean-value k-point. HSE06's adds to each of those the change from r²SCAN to HSE06 in the 240-site cell, where both relaxed the forms and the bands. That change is first tried in 90 sites, but this defect distorts too much of so small a cell. HSE06 had no search of its own. The barrier has no spin polarisation. Single points at 420 eV, with the searches' k-points, then tested the lowest form and the highest saddle against r²SCAN's triplet and, if that lay under 2.5 eV above, against a start with opposite spins. Warnings about magnetism can come from those. A charged cell has a uniform background, and no correction, which would nearly cancel in a barrier. There is no zero-point, thermal, spin–orbit or added dispersion term.", "known_errors": "Against measured barriers of interstitials, r²SCAN missed 13 in covalent semiconductors, mostly silicon, by 0.11 eV on average (at worst 0.75 too low); 5 of H, Li and He in TiO₂, SnO₂ and In₂O₃ by 0.42 eV on average (at worst 1.15 too low); and 10 loosely measured ones, most in nitrides, by 0.43 eV on average (at worst 1.15 too low). HSE06 did about as well. None was of a halogen or in HfO₂, ZrO₂ or Al₂O₃, and a measured barrier can include trapping or be along a harder direction. The search can miss a lower form or path. A second one, with other random starts and twice the effort, moved 3 of 97 barriers by over 0.1 eV. VASP, on the same structures, came within 0.02 eV of 18 r²SCAN barriers of closed-shell defects in hosts with a gap, on average, and 0.11 at worst.", "migration_barrier_eV": {"r2SCAN": 0.71, "HSE06": 0.65}, "r2SCAN_barrier_is_for_travel": "within the (0 0 1) plane", "directions": {"about": "These are r²SCAN's as relaxed, and those by extent count from form A. Directions and planes are in the conventional cell, and stand for their equivalents, which together may span more dimensions than one path does. All but the lowest had a lighter search, and so are upper bounds.", "r2SCAN_barriers_by_extent_of_travel_eV": {"within the (0 0 1) plane": 0.71, "in all three dimensions": 2.11}}, "path": {"about": "Structures and energies here are r²SCAN's as relaxed, before the final single points, and energies count from form A. A letter stands for all of a form's copies by symmetry, and a hop may be taken either way. Up to five of the lowest forms are listed, with those on the path. Other atoms than those named may lie well off their sites.", "forms": {"A": {"r2SCAN_energy_eV": 0.0, "is": "Mg between the sites. Nearest to the guest are 6 O at 2.20 to 2.23 Å."}, "B": {"r2SCAN_energy_eV": 0.19, "is": "Mg 0.9 Å from a site of O, with a displaced O atom 1.9 Å from it. Nearest to the guest are 4 O at 1.86 to 1.97 Å."}, "C": {"r2SCAN_energy_eV": 0.23, "is": "Mg between the sites. Nearest to the guest are 4 O at 1.95 to 1.99 Å."}, "D": {"r2SCAN_energy_eV": 1.27, "is": "Mg between the sites. Nearest to the guest are 4 O at 1.88 to 1.96 Å."}, "E": {"r2SCAN_energy_eV": 1.59, "is": "Mg 0.9 Å from a site of O, with a displaced O atom 1.8 Å from it. Nearest to the guest are 4 O at 1.79 to 1.96 Å."}}, "hops": [{"hop": 1, "between": ["A", "B"], "largest_moves": "Mg by 2.3 Å", "r2SCAN_energies_along_it_eV": [0.0, 0.04, 0.08, 0.24, 0.44, 0.71, 0.37, 0.19], "is_the_highest": true}], "a_sequence_of_hops_that_repeats": [1, 1], "at_the_highest_saddle": "Nearest to the guest are 3 O at 1.85 to 1.88 Å."}, "r2SCAN_as_relaxed_by_sites_in_the_supercell_eV": {"90": 0.7, "240": 0.71, "90, for the larger cell's form and saddle": 0.7}, "structures": {"about": "The cells are the host's r²SCAN ones. The atoms are those within 4.5 Å of the guest, in Å from it, as r²SCAN relaxed them. The saddle needn't lie beside the lowest form.", "space_group": "P-3m1 (164)", "conventional_cell_ang": [[3.936, 0.0, 0.0], [-1.968, 3.408, 0.0], [0.0, 0.0, 6.124]], "supercell_ang": [[15.743, 0.0, 0.0], [-7.872, 13.634, 0.0], [0.0, 0.0, 18.372]], "lowest_form": ["Mg 0.00 0.00 0.00", "O -1.73 1.00 -0.94", "O 0.01 2.00 0.93", "O -1.73 -1.01 0.94", "O 0.01 -2.01 -0.93", "O 1.75 1.00 -0.93", "O 1.75 -1.01 0.93", "La -2.08 1.20 1.76", "La -2.08 -1.21 -1.75", "La 0.01 2.40 -1.75", "La 0.01 -2.41 1.75", "La 2.09 1.20 1.75", "La 2.09 -1.21 -1.75", "O 0.01 0.00 3.29", "O 0.01 -0.01 -3.29"], "highest_saddle": ["Mg 0.00 0.00 0.00", "O -0.56 -0.33 1.73", "O 0.97 -1.34 -0.90", "O -0.67 1.51 -0.90", "La -0.84 -0.49 -2.52", "O -2.34 -1.35 -0.89", "La -0.79 2.13 1.88", "La 1.45 -1.75 1.88", "O 3.15 -0.47 0.87", "O 1.16 2.96 0.87", "La -2.67 -1.54 1.56", "O 1.30 0.75 -3.21", "La 3.19 -0.42 -1.60", "La 1.23 2.97 -1.59", "O 1.57 0.91 3.21", "O 3.18 1.84 -0.92", "La 3.22 1.86 1.54", "O 1.32 -3.78 0.85", "O -2.62 3.03 0.85", "La 1.25 -3.75 -1.58", "La -2.63 2.95 -1.58", "O -0.72 -2.78 -3.16", "O -2.77 0.77 -3.16", "O -0.65 -2.93 3.07", "O -2.86 0.91 3.07"]}, "warnings_in_any_run_including_those_set_aside": {"cutoff_below_recommended": "The cutoff of 420 eV is below the recommended 500 eV.", "neb_end_point": "The last end point has a residual force of 0.61 eV/Å, so the barrier from this end point is underestimated.", "barrier_in_doubt": "The path is highest at an end point, so it has no barrier, to the accuracy of force_tolerance.", "lost_moment": "An atom or the cell lost its initial magnetic moment."}, "run_times": ["a first look at one charge, with several r²SCAN relaxations side by side, in our DFT code (91 atoms): 318 s on 16 vCPUs (AMD EPYC).", "a stretch of the search, which is many r²SCAN relaxations and elastic bands, in our DFT code, 4 runs (91 to 241 atoms): 2,720 to 6,410 s each on 16 vCPUs (AMD EPYC).", "r²SCAN single point, in our DFT code, 2 runs (91 atoms): 32 to 47 s each on 16 vCPUs (AMD EPYC).", "r²SCAN single point, at the higher cutoff and on the finer mesh, in our DFT code, 3 runs (241 atoms): 151 to 154 s each on 16 vCPUs (AMD EPYC).", "relaxations in r²SCAN and then in HSE06, in our DFT code, 2 runs (91 atoms): 130 to 142 s each on 16 vCPUs (AMD EPYC).", "elastic bands in r²SCAN and then in HSE06, with their ends' relaxations, in our DFT code (91 atoms): 781 s on 16 vCPUs (AMD EPYC).", "HSE06 single point, in our DFT code (91 atoms): 89 s on 16 vCPUs (AMD EPYC).", "r²SCAN single points that test a closed shell against spin-polarised states, in our DFT code, 3 runs (91 to 241 atoms): 72 to 395 s each on 16 vCPUs (AMD EPYC).", "relaxations in r²SCAN and then in HSE06, in the larger supercell, in our DFT code, 2 runs (241 atoms): 447 to 454 s each on 16 vCPUs (Intel Xeon).", "elastic bands in r²SCAN and then in HSE06, with their ends' relaxations, in the larger supercell, in our DFT code (241 atoms): 3,728 s on 16 vCPUs (Intel Xeon).", "HSE06 single point, in the larger supercell, in our DFT code (241 atoms): 712 s on 16 vCPUs (Intel Xeon)."]}